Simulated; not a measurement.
{"material": "amorphous Tm₀.₈Ta₀.₂O₁.₇ on monolayer MoS₂", "family": "amorphous insulators on monolayer channels", "design": {"channel": "MoS2", "host": "Tm", "guest": "Ta", "share": 0.2, "nitrogen": 0}, "what": "one periodic stack of amorphous Tm₀.₈Ta₀.₂O₁.₇ and monolayer MoS₂, with two interfaces", "formula": "Mo12Ta8Tm32H8O72S24", "method": "A stack is periodic, with one perfect trigonal prismatic sheet of 12 formula units between the two faces of a film of the insulator. The film was melted and quenched alone by the learned potential PET-MAD, with every mass set to 25 u, and four hydrogens on each face, which extra anions balance (two H₂O in an oxide). Restraints kept it within 21 Å, the anions apart, and each hydrogen on an anion near its face. That potential, with D3's dispersion, laid the sheet on the film and set the stack's height. Then r²SCAN+rVV10 relaxed its atoms for up to about eight steps at Γ, and r²SCAN at one other k-point lined up the sheet and the film's middle by the potentials at their atoms. The insulator's edges are medians over 6 cells of the glass alone, which PET-MAD quenched and r²SCAN relaxed. They are from PBE0 with 1/ε∞ of exact exchange, in one snapshot of PET-MAD's zero-point and 300 K vibrations. The sheet is cut from the 2H crystal, as r²SCAN+rVV10 relaxes that. Its edges are the free sheet's in HSE06, each moved as spin–orbit coupling moves r²SCAN's. The code is our DFT code, but for the crystal, the spin–orbit shifts and the glass's ε∞, which are VASP's.", "check_against_measurements": {"summary": "This method failed its check, against 20 barriers for holes by photoemission on MoS₂ and WS₂ of one or more layers. A change of insulator was 1.31 eV off (root mean square), where 0.5 was allowed and predicting no change gives 1.28. The values were 1.0 eV off, and the worst, one each of TiO₂ and ZnO, 2.5 eV. Three changes of channel on silica were 0.95 eV off, against 0.57. Six conduction edges by internal photoemission were from 0.4 eV too low to 1.4 eV too high. These figures are from before hydrogen was tethered to the anions in the melt. The channel's gap, which the barrier for electrons subtracts, is unchecked, as are the density, the permittivity and the bonds.", "properties": {}}, "known_limit": "Where our DFT code holds a lanthanide's 4f shell in the core, it uses pslibrary's PAW files with an added f projector. That projector was set by agreement with VASP, so a repeat in VASP isn't wholly independent.", "caveats": ["The barriers rest on the dipoles of the film's faces, which the potential and the assumed amount of hydrogen set, and the standard errors leave that out. The potential feels no long-range field, and nothing keeps a film unpolarised. So a stack's barriers are for the film's middle, between faces whose own can differ by 2 eV. An insulator that is grown on a sheet may meet it quite differently, and its screening of the sheet's gap isn't included.", "A stack has a gap if r²SCAN gives it over 0.3 eV at its one k-point. The others are averaged in, and the mean is unsound if they are the majority.", "The learned potential treated Tm as Lu. DFT has Tm with its 4f shell in the core, so the edges leave out any 4f levels.", "By our own rule, a cell is partly crystallised if its cations' strongest Bragg peak is over half a perfect crystal's. Glassy ones have 0.15 to 0.4 of it, and some lie between.", "The hybrid's gaps of these glasses can miss those of real films by about 2 eV either way. Silica's is 9.9 eV against a measured 8.9 (Afanas'ev and Stesmans, 2000).", "The quick quench leaves defects in some films, such as molecules of water, or silicon with under four anions."], "this_stack": {"electron_barrier_ev": 2.852, "hole_barrier_ev": 0.909, "r2scan_gap_at_one_k_point_ev": 1.348}, "mean_of_all_stacks": {"electron_barrier_ev": 3.018, "hole_barrier_ev": 0.741, "percent_with_a_gap": 100.0}, "partly_crystallised": false, "strongest_bragg_peak_of_the_cations": 0.247, "closest_pair_across_without_hydrogen": {"atoms": "S–O", "angstrom": 2.73}, "hydrogens_on_no_anion": 0, "oxygens_with_two_or_more_hydrogens": 0, "quench_ps": 13.8, "structure_from_learned_potential": {"lattice_angstrom": [[11.0, 0.0, 0.0], [-5.5, 9.526, 0.0], [0.0, 0.0, 22.825]], "sites_fractional": [["Mo", 0.1478, 0.6518, 0.0604], ["S", 0.8124, 0.3147, 0.9925], ["S", 0.8146, 0.3176, 0.129], ["Mo", 0.3167, 0.9842, 0.0606], ["S", 0.9827, 0.6507, 0.9917], ["S", 0.9813, 0.6493, 0.1286], ["Mo", 0.1498, 0.15, 0.062], ["S", 0.8163, 0.8178, 0.9925], ["S", 0.8151, 0.8156, 0.129], ["Mo", 0.3175, 0.4835, 0.061], ["S", 0.9824, 0.1464, 0.9939], ["S", 0.982, 0.1494, 0.1302], ["Mo", 0.4838, 0.8166, 0.0608], ["S", 0.1473, 0.4829, 0.9942], ["S", 0.1445, 0.4801, 0.1256], ["Mo", 0.4836, 0.3176, 0.0613], ["S", 0.1497, 0.9841, 0.9929], ["S", 0.1491, 0.982, 0.1286], ["Mo", 0.6499, 0.6512, 0.0598], ["S", 0.3164, 0.3166, 0.9942], ["S", 0.3174, 0.3181, 0.1304], ["Mo", 0.8155, 0.9825, 0.0617], ["S", 0.4826, 0.6497, 0.9923], ["S", 0.4844, 0.6502, 0.1284], ["Mo", 0.6491, 0.1492, 0.0616], ["S", 0.3165, 0.8174, 0.9925], ["S", 0.3161, 0.8177, 0.1281], ["Mo", 0.8162, 0.4839, 0.0596], ["S", 0.4839, 0.1509, 0.9932], ["S", 0.4823, 0.1502, 0.1295], ["Mo", 0.9817, 0.8156, 0.0606], ["S", 0.6491, 0.4834, 0.9918], ["S", 0.6519, 0.4877, 0.1272], ["Mo", 0.9774, 0.3119, 0.0606], ["S", 0.6506, 0.9842, 0.9931], ["S", 0.649, 0.982, 0.13], ["Tm", 0.5455, 0.9791, 0.8028], ["Tm", 0.8558, 0.9125, 0.607], ["Tm", 0.3337, 0.345, 0.6855], ["Tm", 0.536, 0.4948, 0.5656], ["O", 0.6108, 0.3807, 0.2497], ["Tm", 0.2884, 0.343, 0.3943], ["O", 0.2851, 0.471, 0.8754], ["O", 0.9819, 0.3129, 0.755], ["O", 0.4319, 0.8008, 0.3032], ["Tm", 0.226, 0.0559, 0.7983], ["O", 0.5922, 0.5003, 0.8243], ["O", 0.5474, 0.7223, 0.747], ["O", 0.1492, 0.3349, 0.6396], ["O", 0.1196, 0.4546, 0.5344], ["Tm", 0.6888, 0.1908, 0.3677], ["O", 0.508, 0.1221, 0.2997], ["O", 0.3745, 0.2757, 0.5982], ["O", 0.5595, 0.9935, 0.7111], ["Tm", 0.0695, 0.8971, 0.3272], ["O", 0.884, 0.386, 0.4073], ["O", 0.6729, 0.5806, 0.481], ["O", 0.9473, 0.4064, 0.6463], ["O", 0.5522, 0.1866, 0.5141], ["O", 0.0544, 0.215, 0.3927], ["O", 0.864, 0.1162, 0.631], ["O", 0.2038, 0.654, 0.45], ["O", 0.4689, 0.8066, 0.4857], ["O", 0.1065, 0.5631, 0.3115], ["O", 0.2403, 0.0251, 0.5201], ["O", 0.2843, 0.7562, 0.5768], ["O", 0.1393, 0.8202, 0.2483], ["O", 0.9791, 0.868, 0.4264], ["Ta", 0.8768, 0.9331, 0.7719], ["O", 0.371, 0.2163, 0.7429], ["O", 0.6247, 0.6859, 0.2738], ["O", 0.0276, 0.7074, 0.6633], ["Tm", 0.8174, 0.6409, 0.8277], ["Tm", 0.9031, 0.4125, 0.8214], ["O", 0.2323, 0.189, 0.8656], ["O", 0.5841, 0.4893, 0.6956], ["Tm", 0.6836, 0.898, 0.2955], ["O", 0.8145, 0.8372, 0.6976], ["O", 0.6065, 0.3111, 0.4097], ["Tm", 0.1465, 0.4936, 0.7079], ["Ta", 0.4505, 0.8803, 0.6505], ["O", 0.7705, 0.0226, 0.7731], ["O", 0.8449, 0.2783, 0.5344], ["Tm", 0.735, 0.3906, 0.4877], ["O", 0.2933, 0.6255, 0.2282], ["O", 0.5691, 0.0238, 0.592], ["O", 0.0212, 0.8468, 0.784], ["O", 0.0998, 0.58, 0.7825], ["Tm", 0.1536, 0.8579, 0.6001], ["Tm", 0.4656, 0.5936, 0.8218], ["Tm", 0.593, 0.3439, 0.764], ["O", 0.5889, 0.8191, 0.6291], ["Tm", 0.7827, 0.1865, 0.7126], ["Tm", 0.1279, 0.2971, 0.8203], ["Tm", 0.3879, 0.2355, 0.2886], ["O", 0.9585, 0.8109, 0.5565], ["O", 0.668, 0.2882, 0.6805], ["O", 0.3453, 0.9845, 0.6456], ["O", 0.7994, 0.1281, 0.3021], ["O", 0.6804, 0.4186, 0.5773], ["O", 0.9028, 0.6716, 0.3381], ["Tm", 0.4046, 0.5699, 0.2972], ["O", 0.3005, 0.725, 0.6923], ["Tm", 0.6935, 0.5544, 0.3067], ["O", 0.0983, 0.037, 0.6135], ["O", 0.7151, 0.6726, 0.6094], ["Tm", 0.0183, 0.6036, 0.3905], ["Tm", 0.8678, 0.9889, 0.414], ["Ta", 0.2297, 0.7344, 0.28], ["O", 0.4858, 0.4334, 0.3387], ["Ta", 0.2061, 0.1623, 0.5504], ["Tm", 0.4059, 0.1456, 0.4435], ["O", 0.4906, 0.795, 0.8578], ["O", 0.2148, 0.8158, 0.3569], ["O", 0.2393, 0.3505, 0.2973], ["O", 0.7871, 0.8194, 0.8348], ["O", 0.6786, 0.214, 0.7987], ["O", 0.0571, 0.1002, 0.7738], ["O", 0.7711, 0.8572, 0.4951], ["O", 0.3311, 0.9375, 0.7962], ["Tm", 0.3934, 0.81, 0.3969], ["Tm", 0.022, 0.183, 0.299], ["O", 0.8767, 0.5363, 0.8819], ["Tm", 0.9803, 0.3028, 0.461], ["O", 0.9243, 0.6049, 0.4765], ["O", 0.0424, 0.1795, 0.5285], ["O", 0.1565, 0.0837, 0.2611], ["Ta", 0.5943, 0.6729, 0.6768], ["Ta", 0.8713, 0.7425, 0.4867], ["O", 0.7837, 0.1177, 0.4397], ["O", 0.9708, 0.2943, 0.8759], ["Tm", 0.1507, 0.7679, 0.7463], ["O", 0.5036, 0.0238, 0.4176], ["O", 0.2875, 0.4438, 0.7568], ["Tm", 0.6151, 0.0327, 0.5024], ["O", 0.8177, 0.5124, 0.756], ["O", 0.4258, 0.5459, 0.6368], ["O", 0.3841, 0.5847, 0.3908], ["O", 0.2807, 0.143, 0.368], ["Ta", 0.2832, 0.6342, 0.5198], ["O", 0.9066, 0.9594, 0.3214], ["Tm", 0.81, 0.5218, 0.6588], ["Tm", 0.5638, 0.6895, 0.4512], ["O", 0.4083, 0.5609, 0.5165], ["Ta", 0.9834, 0.2933, 0.5958], ["Tm", 0.5293, 0.193, 0.6088], ["O", 0.3214, 0.2815, 0.4812], ["O", 0.6504, 0.8516, 0.3842], ["H", 0.2206, 0.5471, 0.2064], ["H", 0.5542, 0.1308, 0.2628], ["H", 0.1373, 0.0401, 0.2228], ["H", 0.6499, 0.3696, 0.2138], ["H", 0.2493, 0.4966, 0.9086], ["H", 0.3008, 0.248, 0.8941], ["H", 0.4311, 0.7824, 0.8908], ["H", 0.9659, 0.2915, 0.9178]]}, "structure_after_r2scan": {"lattice_angstrom": [[11.0, 0.0, 0.0], [-5.5, 9.526, 0.0], [0.0, 0.0, 22.825]], "sites_fractional": [["Mo", 0.1381, 0.648, 0.0611], ["S", 0.8034, 0.3129, 0.9918], ["S", 0.8052, 0.3136, 0.129], ["Mo", 0.3064, 0.9805, 0.0604], ["S", 0.9731, 0.6472, 0.9916], ["S", 0.9716, 0.6463, 0.1298], ["Mo", 0.1402, 0.1471, 0.0613], ["S", 0.8071, 0.814, 0.9916], ["S", 0.8053, 0.8121, 0.1291], ["Mo", 0.3071, 0.4803, 0.061], ["S", 0.9729, 0.1435, 0.9928], ["S", 0.9722, 0.146, 0.1298], ["Mo", 0.4731, 0.8128, 0.0604], ["S", 0.1385, 0.4809, 0.9935], ["S", 0.1347, 0.476, 0.1269], ["Mo", 0.4741, 0.3145, 0.0609], ["S", 0.1394, 0.9803, 0.9921], ["S", 0.1393, 0.979, 0.1284], ["Mo", 0.64, 0.647, 0.0595], ["S", 0.3073, 0.3144, 0.9935], ["S", 0.308, 0.3145, 0.1302], ["Mo", 0.8057, 0.9791, 0.061], ["S", 0.4722, 0.6459, 0.9916], ["S", 0.4753, 0.6469, 0.1284], ["Mo", 0.6388, 0.1463, 0.0611], ["S", 0.3057, 0.8133, 0.992], ["S", 0.3074, 0.8149, 0.1284], ["Mo", 0.8072, 0.4813, 0.06], ["S", 0.4731, 0.1473, 0.9922], ["S", 0.4721, 0.1469, 0.1296], ["Mo", 0.9725, 0.8123, 0.0608], ["S", 0.6406, 0.48, 0.9911], ["S", 0.6411, 0.4831, 0.128], ["Mo", 0.9694, 0.3103, 0.0601], ["S", 0.6399, 0.9804, 0.9922], ["S", 0.6388, 0.9788, 0.1296], ["Tm", 0.5494, 0.9833, 0.8032], ["Tm", 0.8554, 0.909, 0.6054], ["Tm", 0.3307, 0.3446, 0.6847], ["Tm", 0.5365, 0.4938, 0.5672], ["O", 0.6323, 0.376, 0.2541], ["Tm", 0.2968, 0.3479, 0.3929], ["O", 0.2813, 0.4698, 0.8775], ["O", 0.979, 0.3153, 0.7547], ["O", 0.44, 0.8005, 0.3026], ["Tm", 0.2256, 0.0581, 0.7993], ["O", 0.5903, 0.5044, 0.8237], ["O", 0.5555, 0.7278, 0.7479], ["O", 0.1464, 0.3331, 0.6394], ["O", 0.1257, 0.4537, 0.5359], ["Tm", 0.6949, 0.1907, 0.3676], ["O", 0.508, 0.1057, 0.2984], ["O", 0.3724, 0.2748, 0.597], ["O", 0.5612, 0.9956, 0.7115], ["Tm", 0.0842, 0.9112, 0.3303], ["O", 0.8856, 0.3895, 0.4032], ["O", 0.6835, 0.5822, 0.4799], ["O", 0.9426, 0.4005, 0.6456], ["O", 0.5559, 0.1883, 0.5131], ["O", 0.0628, 0.2217, 0.3941], ["O", 0.8628, 0.1135, 0.6287], ["O", 0.21, 0.6426, 0.4478], ["O", 0.4739, 0.8064, 0.487], ["O", 0.104, 0.5729, 0.3059], ["O", 0.2421, 0.0216, 0.5198], ["O", 0.287, 0.7542, 0.5767], ["O", 0.1582, 0.8413, 0.2494], ["O", 0.9952, 0.8763, 0.4295], ["Ta", 0.8776, 0.9358, 0.7717], ["O", 0.3686, 0.2171, 0.7433], ["O", 0.6372, 0.6841, 0.2765], ["O", 0.0347, 0.7006, 0.6647], ["Tm", 0.816, 0.646, 0.8273], ["Tm", 0.8996, 0.4128, 0.8207], ["O", 0.2295, 0.1928, 0.8665], ["O", 0.5802, 0.4863, 0.694], ["Tm", 0.6982, 0.8975, 0.2994], ["O", 0.8152, 0.8375, 0.6978], ["O", 0.6045, 0.3103, 0.4065], ["Tm", 0.1415, 0.4956, 0.7055], ["Ta", 0.4526, 0.8809, 0.6512], ["O", 0.7725, 0.0264, 0.7724], ["O", 0.8484, 0.2837, 0.5325], ["Tm", 0.7352, 0.3936, 0.4864], ["O", 0.2945, 0.6291, 0.2258], ["O", 0.5694, 0.0253, 0.5923], ["O", 0.0219, 0.8487, 0.7841], ["O", 0.1025, 0.5791, 0.7846], ["Tm", 0.157, 0.8554, 0.6011], ["Tm", 0.4583, 0.5918, 0.8191], ["Tm", 0.5904, 0.3437, 0.7635], ["O", 0.5899, 0.8193, 0.6294], ["Tm", 0.7833, 0.186, 0.7096], ["Tm", 0.1242, 0.2987, 0.8183], ["Tm", 0.3992, 0.2253, 0.2885], ["O", 0.9583, 0.7999, 0.5591], ["O", 0.6675, 0.2893, 0.681], ["O", 0.3465, 0.9848, 0.6465], ["O", 0.8021, 0.1284, 0.3003], ["O", 0.6818, 0.4184, 0.5768], ["O", 0.9109, 0.6828, 0.3414], ["Tm", 0.4116, 0.5739, 0.2948], ["O", 0.3045, 0.7274, 0.6941], ["Tm", 0.6996, 0.5483, 0.3124], ["O", 0.0975, 0.0342, 0.6114], ["O", 0.7156, 0.6718, 0.6105], ["Tm", 0.0267, 0.6085, 0.3893], ["Tm", 0.8841, 0.0, 0.4199], ["Ta", 0.2393, 0.7446, 0.2797], ["O", 0.4792, 0.4235, 0.3313], ["Ta", 0.2054, 0.1594, 0.5486], ["Tm", 0.4055, 0.1392, 0.4441], ["O", 0.4822, 0.7922, 0.8581], ["O", 0.2241, 0.8175, 0.3582], ["O", 0.2317, 0.3666, 0.3001], ["O", 0.7941, 0.83, 0.8374], ["O", 0.6793, 0.2174, 0.7988], ["O", 0.058, 0.1027, 0.7725], ["O", 0.7818, 0.8593, 0.4984], ["O", 0.3338, 0.9413, 0.7979], ["Tm", 0.4038, 0.8097, 0.397], ["Tm", 0.0259, 0.1908, 0.3003], ["O", 0.8741, 0.5395, 0.8827], ["Tm", 0.9887, 0.3161, 0.4598], ["O", 0.9348, 0.6057, 0.4759], ["O", 0.0406, 0.1755, 0.5256], ["O", 0.1641, 0.097, 0.2601], ["Ta", 0.5956, 0.6733, 0.6771], ["Ta", 0.8822, 0.7432, 0.4869], ["O", 0.7931, 0.1263, 0.4392], ["O", 0.9692, 0.2965, 0.8763], ["Tm", 0.1549, 0.7686, 0.7487], ["O", 0.5119, 0.0246, 0.4183], ["O", 0.2839, 0.4454, 0.7558], ["Tm", 0.6229, 0.0364, 0.5031], ["O", 0.8165, 0.5146, 0.7567], ["O", 0.4248, 0.5473, 0.6365], ["O", 0.4045, 0.592, 0.3888], ["O", 0.2811, 0.1364, 0.3659], ["Ta", 0.289, 0.6327, 0.52], ["O", 0.9186, 0.9683, 0.326], ["Tm", 0.8118, 0.5212, 0.6587], ["Tm", 0.5758, 0.6945, 0.4532], ["O", 0.413, 0.558, 0.5143], ["Ta", 0.9827, 0.2912, 0.5941], ["Tm", 0.5286, 0.193, 0.6085], ["O", 0.3207, 0.2757, 0.4791], ["O", 0.6626, 0.8606, 0.3879], ["H", 0.2113, 0.5434, 0.2141], ["H", 0.5486, 0.0938, 0.263], ["H", 0.1424, 0.046, 0.2234], ["H", 0.6817, 0.348, 0.2275], ["H", 0.233, 0.5073, 0.8995], ["H", 0.2967, 0.2599, 0.8935], ["H", 0.4044, 0.7744, 0.8831], ["H", 0.9729, 0.2996, 0.9181]]}, "definitions": "The barrier for holes is the channel's valence edge less the insulator's, and that for electrons is the insulator's conduction edge less the channel's. By our own rule, the glass's valence edge passes over one filled level for every 20 anions, which in oxides usually puts it 0.2 to 0.7 eV under the highest, and with nitrogen can put it further. Its conduction edge passes over up to as many empty levels that are spread over fewer than ten atoms.", "run_times": ["r²SCAN and HSE06 on the channel in our DFT code, 2 runs (3 to 12 atoms): 8 to 30 s each on 16 vCPUs (AMD EPYC, Intel Xeon).", "melt, quench and vibrations of the glass with PET-MAD, 6 runs (97 atoms): 732 to 1,465 s each on 4 vCPUs (AMD EPYC, Intel Xeon).", "r²SCAN relaxation of the glass in our DFT code, 6 runs (97 atoms): 130 to 481 s each on 16 vCPUs (AMD EPYC, Intel Xeon).", "levels of the glass in our DFT code, once with HSE06 and twice with dielectric-dependent PBE0, 6 runs (97 atoms): 181 to 296 s each on 16 vCPUs (AMD EPYC).", "melt and quench of the film with PET-MAD, 16 runs (120 atoms): 711 to 1,988 s each on 4 vCPUs (AMD EPYC, Intel Xeon).", "relaxation of the sheet on the film with PET-MAD and D3, 16 runs (156 atoms): 234 to 1,237 s each on 4 vCPUs (AMD EPYC, Intel Xeon).", "r²SCAN+rVV10 relaxation of the stack in our DFT code, 16 runs (156 atoms): 74 to 177 s each on 16 vCPUs (AMD EPYC, Intel Xeon)."]}